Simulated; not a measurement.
{"material": "PtSi on 3C-SiC(001)", "family": "contacts to silicon carbide", "design": {"semiconductor": "3C-SiC", "face": "(001)", "contact": "PtSi"}, "name": "PtSi on 3C-SiC(001)", "semiconductor": "3C-SiC", "semiconductor_face": "(001)", "contact": "PtSi", "contact_structure": "MnP type", "contact_space_group": "Pnma", "spin": "none, so any magnetic order is left out", "terminating_element": null, "segregated_element": null, "method": "Periodic cells of alternating semiconductor and contact, each with two interfaces and its own orientation of the contact, which takes the strain. The learned potential PET-MAD chose each cell's endings and arrangement. Our DFT code then relaxed all but the semiconductor's middle in r²SCAN (PAW, 480 eV). A barrier joins r²SCAN's Fermi level to the bulk's HSE06 band edges through the electrostatic potential in that middle, with spin–orbit coupling in the valence edge. It and the interface energy are means of the cell's two interfaces. The interface energy is against the bulk semiconductor and the strained contact, whose strain energy is the learned potential's, at the chemical potentials given, which are in the middle of any range that is left free, and against the pure element for any added atoms. That with no reservoir has each cell at the potentials that favour it least, of those that the two crystals allow. A relaxation has settled once its forces are under 0.12 eV/Å and the next step promises under 0.03 eV, or once they are under 0.35 eV/Å and two steps have gained under 0.03 eV.", "check_against_measurements": {"summary": "This method failed its comparison with measurements on such contacts. Against 8 published barriers of cleanly laid or reacted contacts on bare 6H-SiC, it was 0.39 eV off (root mean square), and 0.18 eV too high on average. Seven more, on oxygen-covered 3C-SiC, were 0.71 eV too low. Over all 15, the difference between two contacts was 0.51 eV off, which is worse than the 0.41 eV of predicting none, and had the right sign in only 12 of 23 pairs that differ by 0.2 eV or more. Most compounds, and interface energies, are unchecked. The calculated gaps are 0.11 to 0.14 eV under the measured ones in Hara's thesis (Kyoto University). So these values are this method's, and aren't known to be a real contact's.", "properties": {}}, "notes": ["with one cell, the barrier is that of the arrangement found, and another search could give a different one", "every interface is clean and at 0 K; the search lets the outer 3 to 4 Å of each crystal mix, which for a reactive metal can take up most or all of the contact, as that may be only 11 Å thick", "the search is short and can miss the lowest arrangement, and the barriers have no image lowering or band bending", "the k-mesh is shifted to leave out the zone's centre, so states at a band's very edge aren't sampled; a negative barrier means that the Fermi level lies in the band, and its size is rough", "VASP supplied the band edges' small steps from the k-mesh to the true extrema, and the spin–orbit shift"], "electron_barrier_eV": 0.7, "hole_barrier_eV": 1.52, "hse06_band_gap_eV": 2.22, "interface_energy_J_per_m2": 1.04, "interface_energy_with_no_reservoir_J_per_m2": 1.04, "values_are": "means over the cells", "cells_without_a_result": 0, "barrier_standard_error_eV": 0.27, "barrier_standard_error_is": "from the 0.27 eV by which such a contact's cells usually scatter", "chemical_potentials_against_the_elements_eV": {"Si": -0.36, "C": -0.36, "Pt": -1.03}, "cells": [{"contact_face": "(100)", "contact_strains_percent": [4.1, -1.1], "area_angstrom2": 66.3, "formula": "C71Pt30Si101", "electron_barrier_eV": 0.7, "hole_barrier_eV": 1.52, "interface_energy_J_per_m2": 1.04, "rough_electron_barriers_at_the_semiconductors_upper_and_lower_faces_from_the_field_in_its_middle_eV": [0.52, 0.88], "k_mesh": [4, 4, 1], "largest_force_eV_per_angstrom": 0.079, "relaxation_settled": true, "thickest_mixed_layer_angstrom": 0.0, "contact_atoms": 54, "contact_atoms_over_3.6_angstrom_from_the_semiconductors": 36, "structure_from_the_learned_potential": {"lattice_angstrom": [[3.079, 6.157, 0.0], [-9.236, 3.079, 0.0], [0.201, 1.777, 36.544]], "species": ["Pt", "Pt", "Pt", "Pt", "Pt", "Pt", "Si", "Si", "Si", "Si", "Si", "Si", "Pt", "Pt", "Pt", "Pt", "Pt", "Pt", "Si", "Si", "Si", "Si", "Si", "Si", "Si", "C", "C", "C", "C", "C", "C", "C", "Si", "Si", "Si", "Si", "Si", "Si", "Si", "C", "C", "C", "C", "C", "C", "C", "Si", "Si", "Si", "Si", "Si", "Si", "Si", "C", "C", "C", "C", "C", "C", "C", "Si", "Si", "Si", "Si", "Si", "Si", "Si", "C", "C", "C", "C", "C", "C", "C", "Si", "Si", "Si", "Si", "Si", "Si", "Si", "C", "C", "C", "C", "C", "C", "C", "Si", "Si", "Si", "Si", "Si", "Si", "Si", "C", "C", "C", "C", "C", "C", "C", "Si", "Si", "Si", "Si", "Si", "Si", "Si", "C", "C", "C", "C", "C", "C", "C", "Si", "Si", "Si", "Si", "Si", "Si", "Si", "C", "C", "C", "C", "C", "C", "C", "Si", "Si", "Si", "Si", "Si", "Si", "Si", "C", "C", "C", "C", "C", "C", "C", "Si", "Si", "Si", "Si", "Si", "Si", "Si", "C", "C", "C", "C", "C", "C", "C", "Si", "Si", "Si", "Si", "Si", "Si", "Si", "C", "Pt", "Pt", "Pt", "Pt", "Pt", "Pt", "Si", "Si", "Si", "Si", "Si", "Si", "Pt", "Pt", "Pt", "Pt", "Pt", "Pt", "Si", "Si", "Si", "Si", "Si", "Si", "Pt", "Pt", "Pt", "Pt", "Pt", "Pt", "Si", "Si", "Si", "Si", "Si", "Si"], "cartesian_positions_angstrom": [[-4.14, 4.459, -15.205], [-8.29, 4.246, -15.171], [-6.137, 7.5, -15.064], [-2.038, 1.371, -14.95], [-3.144, 7.249, -15.028], [-1.093, 4.21, -14.875], [-6.163, 3.369, -14.146], [-1.066, 6.488, -13.872], [1.092, 3.399, -13.892], [-4.55, 6.518, -13.14], [-0.519, 0.536, -13.055], [-2.375, 3.611, -12.894], [-7.605, 4.543, -12.563], [-4.614, 4.286, -12.541], [-6.572, 7.516, -12.279], [-2.773, 7.836, -12.245], [-2.754, 1.399, -12.166], [-0.301, 4.664, -12.147], [-4.617, 7.713, -10.562], [-4.487, 1.548, -10.364], [1.366, 4.621, -10.343], [-8.123, 4.639, -10.303], [-4.187, 4.599, -10.297], [-1.331, 1.55, -10.254], [-1.737, 4.626, -10.25], [-4.601, 6.198, -9.36], [-7.722, 3.052, -9.338], [1.49, 3.092, -9.255], [-4.566, 3.07, -9.249], [1.52, 6.127, -9.225], [-1.519, 6.203, -9.227], [-1.539, 3.085, -9.174], [-6.152, 6.156, -8.247], [-6.161, 3.087, -8.242], [-3.086, 6.208, -8.186], [-6.154, 9.193, -8.178], [-0.0, 6.166, -8.134], [-0.007, 3.092, -8.118], [-3.071, 3.072, -8.118], [-6.158, 4.622, -7.136], [-6.151, 7.667, -7.094], [-3.087, 7.729, -7.096], [-3.085, 4.651, -7.085], [0.005, 1.515, -7.081], [-0.002, 4.629, -7.045], [-3.077, 1.538, -7.041], [-7.686, 4.612, -6.007], [-4.628, 4.628, -6.008], [-4.618, 7.697, -5.997], [-4.63, 1.55, -5.985], [1.549, 4.61, -5.985], [-1.549, 4.632, -5.979], [-1.531, 1.531, -5.977], [-1.54, 3.081, -4.898], [-1.545, 6.167, -4.893], [-7.693, 6.148, -4.903], [1.545, 6.15, -4.893], [-4.622, 3.091, -4.903], [-4.62, 6.159, -4.904], [-7.694, 3.079, -4.905], [0.0, 0.0, -3.81], [0.0, 3.079, -3.81], [-6.157, 3.079, -3.81], [-6.157, 6.157, -3.81], [0.0, 6.157, -3.81], [-3.079, 3.079, -3.81], [-3.079, 6.157, -3.81], [0.0, 1.539, -2.721], [0.0, 4.618, -2.721], [-6.157, 4.618, -2.721], [-6.157, 7.696, -2.721], [-3.079, 1.539, -2.721], [-3.079, 4.618, -2.721], [-3.079, 7.696, -2.721], [-4.618, 7.696, -1.633], [-7.696, 4.618, -1.633], [-4.618, 1.539, -1.633], [-4.618, 4.618, -1.633], [1.539, 4.618, -1.633], [-1.539, 1.539, -1.633], [-1.539, 4.618, -1.633], [-7.696, 3.079, -0.544], [-7.696, 6.157, -0.544], [-4.618, 3.079, -0.544], [-4.618, 6.157, -0.544], [1.539, 6.157, -0.544], [-1.539, 3.079, -0.544], [-1.539, 6.157, -0.544], [-3.079, 6.157, 0.544], [-6.157, 3.079, 0.544], [0.0, 6.157, 0.544], [-3.079, 3.079, 0.544], [-6.157, 6.157, 0.544], [0.0, 0.0, 0.544], [0.0, 3.079, 0.544], [-3.079, 7.696, 1.633], [-6.157, 4.618, 1.633], [-3.079, 1.539, 1.633], [-3.079, 4.618, 1.633], [-6.157, 7.696, 1.633], [0.0, 1.539, 1.633], [0.0, 4.618, 1.633], [-1.539, 4.618, 2.721], [-4.618, 1.539, 2.721], [1.539, 4.618, 2.721], [-1.539, 1.539, 2.721], [-4.618, 4.618, 2.721], [-4.618, 7.696, 2.721], [-7.696, 4.618, 2.721], [-1.539, 6.157, 3.81], [-4.618, 3.079, 3.81], [1.539, 6.157, 3.81], [-1.539, 3.079, 3.81], [-4.618, 6.157, 3.81], [-7.696, 3.079, 3.81], [1.539, 3.079, 3.81], [-0.0, 3.077, 4.9], [-0.0, 6.158, 4.898], [-6.156, 6.154, 4.899], [0.001, -0.002, 4.899], [-3.079, 3.076, 4.899], [-3.078, 6.155, 4.899], [-6.156, 3.076, 4.9], [-3.082, 4.615, 5.986], [-0.002, 4.62, 5.987], [-6.153, 7.694, 5.988], [-6.155, 4.614, 5.992], [-0.002, 1.534, 5.994], [-3.074, 7.694, 5.993], [-3.081, 1.538, 5.995], [-1.545, 4.624, 7.07], [1.541, 4.617, 7.07], [-7.695, 4.611, 7.078], [-4.612, 7.687, 7.079], [-4.616, 4.608, 7.082], [-1.542, 1.537, 7.084], [-4.617, 1.536, 7.092], [1.538, 3.082, 8.156], [-1.543, 3.095, 8.158], [-4.606, 6.143, 8.169], [-7.688, 3.067, 8.172], [1.535, 6.147, 8.178], [-1.546, 6.149, 8.185], [-4.617, 3.075, 8.194], [-0.006, 3.102, 9.235], [-6.152, 6.142, 9.233], [-6.148, 9.225, 9.252], [-3.063, 3.093, 9.265], [-0.007, 6.138, 9.266], [-6.164, 3.056, 9.285], [-3.081, 6.15, 9.287], [-0.011, 1.581, 10.292], [-3.066, 1.537, 10.318], [-6.123, 7.657, 10.314], [-6.184, 4.616, 10.34], [-0.008, 4.602, 10.399], [-3.062, 4.625, 10.402], [-3.089, 7.665, 10.412], [-1.517, 1.524, 11.393], [1.597, 4.585, 11.398], [-4.65, 4.59, 11.422], [-7.746, 4.648, 11.431], [-4.581, 1.551, 11.437], [-4.65, 7.684, 11.553], [-1.531, 4.627, 11.588], [-8.036, 3.116, 12.458], [2.139, 6.133, 13.085], [-2.037, 2.869, 13.21], [-0.695, 6.321, 13.251], [-5.015, 3.089, 13.25], [-4.645, 6.0, 13.28], [-7.51, 6.249, 13.287], [-7.398, 3.898, 13.998], [-2.712, 7.09, 14.082], [-0.308, 4.096, 14.179], [-6.067, 7.204, 14.941], [-2.03, 1.003, 15.015], [-3.867, 4.106, 15.017], [-9.008, 3.252, 15.819], [-6.007, 2.97, 15.922], [-1.839, 3.237, 16.009], [-3.926, 6.324, 15.998], [-0.866, 6.014, 16.074], [1.138, 3.022, 16.016], [-3.885, 2.113, 16.98], [-5.968, 5.191, 16.94], [1.283, 5.237, 16.954], [-2.36, 5.213, 17.796], [-4.417, 8.336, 17.694], [-0.327, 2.151, 17.768], [-2.485, 3.009, 18.779], [-4.516, 6.105, 18.661], [2.681, 6.092, 18.701], [-5.443, 3.259, 18.736], [1.721, 3.248, 18.7], [-0.292, 6.338, 18.856], [-2.423, 7.165, 19.747], [-7.581, 4.076, 19.742], [-0.441, 4.093, 19.807], [-3.971, 3.99, 20.578], [-6.048, 7.117, 20.467], [-1.92, 0.954, 20.633]]}, "structure_relaxed_in_r2scan": {"lattice_angstrom": [[3.079, 6.157, 0.0], [-9.236, 3.079, 0.0], [0.198, 1.778, 36.543]], "species": ["Pt", "Pt", "Pt", "Pt", "Pt", "Pt", "Si", "Si", "Si", "Si", "Si", "Si", "Pt", "Pt", "Pt", "Pt", "Pt", "Pt", "Si", "Si", "Si", "Si", "Si", "Si", "Si", "C", "C", "C", "C", "C", "C", "C", "Si", "Si", "Si", "Si", "Si", "Si", "Si", "C", "C", "C", "C", "C", "C", "C", "Si", "Si", "Si", "Si", "Si", "Si", "Si", "C", "C", "C", "C", "C", "C", "C", "Si", "Si", "Si", "Si", "Si", "Si", "Si", "C", "C", "C", "C", "C", "C", "C", "Si", "Si", "Si", "Si", "Si", "Si", "Si", "C", "C", "C", "C", "C", "C", "C", "Si", "Si", "Si", "Si", "Si", "Si", "Si", "C", "C", "C", "C", "C", "C", "C", "Si", "Si", "Si", "Si", "Si", "Si", "Si", "C", "C", "C", "C", "C", "C", "C", "Si", "Si", "Si", "Si", "Si", "Si", "Si", "C", "C", "C", "C", "C", "C", "C", "Si", "Si", "Si", "Si", "Si", "Si", "Si", "C", "C", "C", "C", "C", "C", "C", "Si", "Si", "Si", "Si", "Si", "Si", "Si", "C", "C", "C", "C", "C", "C", "C", "Si", "Si", "Si", "Si", "Si", "Si", "Si", "C", "Pt", "Pt", "Pt", "Pt", "Pt", "Pt", "Si", "Si", "Si", "Si", "Si", "Si", "Pt", "Pt", "Pt", "Pt", "Pt", "Pt", "Si", "Si", "Si", "Si", "Si", "Si", "Pt", "Pt", "Pt", "Pt", "Pt", "Pt", "Si", "Si", "Si", "Si", "Si", "Si"], "cartesian_positions_angstrom": [[-4.232, 4.486, -15.212], [-8.404, 4.304, -15.135], [-6.205, 7.529, -15.088], [-2.123, 1.392, -14.992], [-3.25, 7.326, -15.01], [-1.212, 4.292, -14.828], [-6.273, 3.39, -14.068], [-1.123, 6.531, -13.896], [1.024, 3.469, -13.957], [-4.619, 6.547, -13.13], [-0.573, 0.558, -13.105], [-2.453, 3.638, -12.832], [-7.689, 4.644, -12.551], [-4.711, 4.32, -12.52], [-6.61, 7.54, -12.299], [-2.71, 7.695, -12.264], [-2.775, 1.389, -12.176], [-0.288, 4.559, -12.137], [-4.609, 7.695, -10.548], [-4.478, 1.536, -10.34], [1.379, 4.611, -10.328], [-8.09, 4.637, -10.279], [-4.17, 4.603, -10.284], [-1.326, 1.548, -10.248], [-1.744, 4.614, -10.221], [-4.598, 6.194, -9.344], [-7.705, 3.042, -9.342], [1.498, 3.093, -9.24], [-4.558, 3.059, -9.252], [1.524, 6.122, -9.229], [-1.506, 6.198, -9.216], [-1.529, 3.071, -9.155], [-6.146, 6.152, -8.235], [-6.15, 3.079, -8.238], [-3.08, 6.206, -8.18], [-6.147, 9.184, -8.179], [0.007, 6.161, -8.129], [-0.002, 3.087, -8.108], [-3.064, 3.06, -8.113], [-6.151, 4.615, -7.129], [-6.146, 7.666, -7.087], [-3.079, 7.724, -7.087], [-3.082, 4.642, -7.083], [0.011, 1.508, -7.079], [0.002, 4.625, -7.038], [-3.07, 1.53, -7.033], [-7.682, 4.606, -6.005], [-4.623, 4.624, -6.005], [-4.613, 7.696, -5.995], [-4.624, 1.546, -5.981], [1.552, 4.609, -5.983], [-1.546, 4.628, -5.978], [-1.526, 1.527, -5.974], [-1.538, 3.079, -4.896], [-1.545, 6.163, -4.89], [-7.692, 6.146, -4.902], [1.547, 6.148, -4.89], [-4.62, 3.088, -4.901], [-4.619, 6.157, -4.902], [-7.692, 3.076, -4.901], [0.0, 0.0, -3.81], [0.0, 3.079, -3.81], [-6.157, 3.079, -3.81], [-6.157, 6.157, -3.81], [0.0, 6.157, -3.81], [-3.079, 3.079, -3.81], [-3.079, 6.157, -3.81], [0.0, 1.539, -2.721], [0.0, 4.618, -2.721], [-6.157, 4.618, -2.721], [-6.157, 7.696, -2.721], [-3.079, 1.539, -2.721], [-3.079, 4.618, -2.721], [-3.079, 7.696, -2.721], [-4.618, 7.696, -1.633], [-7.696, 4.618, -1.633], [-4.618, 1.539, -1.633], [-4.618, 4.618, -1.633], [1.539, 4.618, -1.633], [-1.539, 1.539, -1.633], [-1.539, 4.618, -1.633], [-7.696, 3.079, -0.544], [-7.696, 6.157, -0.544], [-4.618, 3.079, -0.544], [-4.618, 6.157, -0.544], [1.539, 6.157, -0.544], [-1.539, 3.079, -0.544], [-1.539, 6.157, -0.544], [-3.079, 6.157, 0.544], [-6.157, 3.079, 0.544], [0.0, 6.157, 0.544], [-3.079, 3.079, 0.544], [-6.157, 6.157, 0.544], [0.0, 0.0, 0.544], [0.0, 3.079, 0.544], [-3.079, 7.696, 1.633], [-6.157, 4.618, 1.633], [-3.079, 1.539, 1.633], [-3.079, 4.618, 1.633], [-6.157, 7.696, 1.633], [0.0, 1.539, 1.633], [0.0, 4.618, 1.633], [-1.539, 4.618, 2.721], [-4.618, 1.539, 2.721], [1.539, 4.618, 2.721], [-1.539, 1.539, 2.721], [-4.618, 4.618, 2.721], [-4.618, 7.696, 2.721], [-7.696, 4.618, 2.721], [-1.539, 6.157, 3.81], [-4.618, 3.079, 3.81], [1.539, 6.157, 3.81], [-1.539, 3.079, 3.81], [-4.618, 6.157, 3.81], [-7.696, 3.079, 3.81], [1.539, 3.079, 3.81], [0.002, 3.078, 4.9], [0.002, 6.159, 4.897], [-6.155, 6.158, 4.899], [0.002, 0.001, 4.898], [-3.076, 3.078, 4.898], [-3.076, 6.158, 4.898], [-6.154, 3.08, 4.898], [-3.073, 4.616, 5.985], [0.006, 4.622, 5.985], [-6.148, 7.699, 5.988], [-6.15, 4.618, 5.99], [0.006, 1.537, 5.994], [-3.066, 7.7, 5.991], [-3.071, 1.539, 5.995], [-1.532, 4.622, 7.07], [1.548, 4.624, 7.072], [-7.686, 4.619, 7.08], [-4.604, 7.698, 7.074], [-4.607, 4.616, 7.077], [-1.531, 1.538, 7.087], [-4.606, 1.54, 7.087], [1.547, 3.091, 8.156], [-1.525, 3.092, 8.163], [-4.594, 6.158, 8.153], [-7.679, 3.076, 8.174], [1.552, 6.151, 8.183], [-1.531, 6.149, 8.172], [-4.604, 3.082, 8.184], [0.01, 3.096, 9.248], [-6.135, 6.171, 9.219], [-6.13, 9.234, 9.267], [-3.05, 3.09, 9.26], [0.002, 6.141, 9.265], [-6.147, 3.07, 9.275], [-3.066, 6.154, 9.263], [0.018, 1.576, 10.333], [-3.047, 1.537, 10.317], [-6.104, 7.678, 10.334], [-6.158, 4.651, 10.301], [0.004, 4.603, 10.395], [-3.063, 4.63, 10.383], [-3.056, 7.664, 10.381], [-1.506, 1.518, 11.421], [1.599, 4.599, 11.411], [-4.647, 4.634, 11.401], [-7.68, 4.686, 11.426], [-4.563, 1.54, 11.441], [-4.592, 7.668, 11.531], [-1.542, 4.614, 11.559], [-7.664, 3.122, 12.438], [2.173, 6.125, 13.146], [-2.171, 2.864, 13.199], [-0.744, 6.285, 13.258], [-5.268, 3.126, 13.189], [-4.652, 6.008, 13.273], [-7.581, 6.271, 13.311], [-7.667, 3.987, 14.056], [-2.733, 7.084, 14.087], [-0.427, 4.032, 14.164], [-6.132, 7.196, 14.938], [-2.113, 1.017, 14.99], [-4.01, 4.078, 14.949], [-9.117, 3.25, 15.841], [-6.146, 2.996, 15.913], [-1.952, 3.262, 15.976], [-4.008, 6.308, 15.971], [-1.001, 6.073, 16.048], [1.024, 3.022, 16.036], [-4.004, 2.141, 16.954], [-6.061, 5.189, 16.924], [1.139, 5.232, 16.948], [-2.439, 5.203, 17.765], [-4.497, 8.297, 17.692], [-0.429, 2.124, 17.743], [-2.583, 2.985, 18.745], [-4.609, 6.064, 18.635], [2.581, 6.053, 18.671], [-5.491, 3.164, 18.76], [1.686, 3.16, 18.723], [-0.334, 6.263, 18.875], [-2.475, 7.118, 19.769], [-7.649, 4.037, 19.716], [-0.504, 4.047, 19.762], [-4.06, 4.024, 20.548], [-6.134, 7.114, 20.475], [-2.0, 0.968, 20.6]]}}], "run_times": ["structure search with the learned potential PET-MAD, 2 runs (178 to 202 atoms): 1,236 to 1,300 s each on 16 vCPUs (AMD EPYC).", "r²SCAN relaxation in our DFT code (202 atoms): 533 s on 16 vCPUs (Intel Xeon).", "r²SCAN single point in our DFT code (202 atoms): 672 s on 16 vCPUs (AMD EPYC)."]}